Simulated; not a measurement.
{"formula": "BaSe", "space_group": "Fm-3m", "property": "band gap", "method": {"name": "HSE06, without phonons or spin–orbit coupling, but for the values that name the coupling", "program": "dft", "known_error": "In our tests on 150 semiconductors to which it gave 1 to 4 eV, HSE06 missed the measured gap by 0.3 eV on average, and was up to about 1 eV too narrow in ionic ones."}, "notes": ["The change that spin–orbit coupling makes to the gap is from HSE06 made self-consistent with it.", "In our tests on 16 gaps under 4 eV, HSE06 with the coupling was 0.2 eV narrower than measured on average, and it can be 1 eV narrower in an ionic crystal."], "values": {"band_gap_eV": 2.81, "gap_type": "indirect", "valence_top_at": "Γ", "conduction_bottom_at": "X", "least_direct_gap_eV": 3.04, "least_direct_gap_at": "X", "band_gap_with_spin_orbit_eV": 2.66, "least_direct_gap_with_spin_orbit_eV": 2.86}, "measured": ["Measured: band gap 3.42 eV (NaCl type, single crystal, 2 K, indirect, X conduction band to Γ valence band).", "Measured: band gap 3.7 eV.", "Measured: band gap 3.42 eV (NaCl structure, 2 K, indirect, X-Gamma).", "Measured: smallest direct gap 3.66 eV (NaCl type, single crystal, 2 K, direct gap at X point).", "Measured: smallest direct gap 3.66 eV (NaCl structure, 2 K, at X)."], "structure": {"cell": {"a": 6.608}, "sites": [["Ba", "4a", 0, 0, 0], ["Se", "4b", 0.5, 0.5, 0.5]], "relaxed_in": "r²SCAN+rVV10", "starting_structure": "a measured one from the Crystallography Open Database"}, "ground_state": {"method": "r²SCAN+rVV10", "program": "dft", "energy_above_hull_meV_per_atom": 0, "band_gap_eV": 2.31, "magnetic_order": "none"}, "run_times": {"this_property": ["HSE06 single point with band energies (2 atoms, 5×5×5 k-mesh, bands at 2 k-points): 5 s on 16 vCPUs (Intel Xeon).", "r²SCAN+SOC single point with band energies (2 atoms, 5×5×5 k-mesh, with a search for the band edges): 8 s on 4 vCPUs (Intel Xeon).", "HSE06+SOC single point with band energies (2 atoms, 5×5×5 k-mesh, bands at 1 k-point): 53 s on 16 vCPUs (Intel Xeon).", "r²SCAN single point, 2 runs (2 atoms): 1 s (5×5×5 k-mesh) and 1 s (8×8×8 k-mesh) on 4 vCPUs (Intel Xeon).", "r²SCAN single point with band energies, 3 runs (2 atoms, 5×5×5 k-mesh): from 1 s (bands at 47 k-points) to 1 s (bands at 11 k-points) on 4 vCPUs (Intel Xeon), summing to 3 s.", "Together these used 16 vCPU-minutes."]}}